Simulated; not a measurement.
{"material": "amorphous Ta₅₉Nb₂₂Zr₁₀Ga₉ oxide", "nominal_atomic_percent": {"Ga": 2.68, "Nb": 6.55, "O": 70.24, "Ta": 17.56, "Zr": 2.98}, "how_its_cells_were_made": "The learned potential PET-MAD-S 1.6 cooled 6 melts of about 100 atoms (starting temperature 3900 to 4400 K) at 85 to 98 K/ps, with its pressure corrected to DFT's, to 45% of their starting temperature, and then to 300 K in a few ps. VASP, in r²SCAN+rVV10 without spin, then relaxed each glass's atoms and volume at 0 K. Springs kept the hot anions from pairing. So fast a quench leaves more disorder than a real glass has, and the composition may really crystallise or unmix.", "cells": 6, "density": {"method": "The volume that VASP's r²SCAN+rVV10 gave after the learned potential's quench.", "known_error": "It was 4% from the measured density (root mean square) in 45 oxide glasses and dense films.", "g_per_cm3": 6.37}, "thermal_conductivity": {"method": "Calculated by the harmonic theory of Allen and Feldman, in r²SCAN+rVV10 without spin, by our plane-wave PAW DFT code. That relaxed each cell's atoms again at its volume, to 0.003 eV/Å, and found its force constants by perturbation theory, at 500 eV and Γ. They were interpolated to 4×4×4 wavevectors, with the long-ranged forces of the Born charges. A mode's diffusivity sums its couplings to the others by the heat flux, and we gave that sum's delta function a Gaussian's standard deviation of 1.1 meV, which is four spacings of the lower half of the modes. The modes have Bose–Einstein statistics, and the structure is frozen at every temperature. Anharmonicity, the long free paths of sound waves, any electrons' heat and a film's interfaces are left out.", "known_error": "It usually reads low, and it failed its check on films. For about 55 bulk oxide glasses at room temperature, it gave a median 0.8 of the measured value, and 0.65 to 1.1 for eight in ten. About a quarter of those were measured as diffusivities, which we multiplied by our own heat capacities. For 19 oxide and nitride films the median was 0.8 too, but that range was 0.5 to 1.6, and it predicted the changes between one laboratory's films no better than assuming none. In–Zn and In–Ga–Zn oxides read 0.45 to 0.75, and no oxide of Hf or Zr could be checked. Other temperatures are nearly unchecked, and the cold values can be much lower still, as Si₃N₄'s was at 100 K.", "numerical_tests": "In tests on three to fourteen oxide cells each, other k-points, a higher cutoff or HSE06 moved the value at 300 K by under 2%. Twice the atoms moved Al₂O₃'s by 2%, and SiO₂'s by −1 ± 8%. VASP's force constants, with our own sum, agreed within 3% in two cells.", "cautions": ["Some of these results are doubtful; see the notes after them."], "at_300_k_w_per_m_k": 0.711, "its_standard_error_over_the_cells": 0.03, "by_cell_at_300_k_w_per_m_k": {"1": 0.688, "2": 0.689, "3": 0.631, "4": 0.677, "5": 0.791, "6": 0.791}, "thermal_diffusivity_at_300_k_mm2_per_s": 0.324, "by_temperature_w_per_m_k": {"100 K": 0.376, "150 K": 0.506, "200 K": 0.597, "250 K": 0.663, "300 K": 0.711, "400 K": 0.775, "500 K": 0.813, "600 K": 0.836}, "notes_on_the_results": {"cautions": ["In cells 4, 5 and 6, some interpolated modes away from Γ are imaginary, and are left out."]}}, "minimum_thermal_conductivity": {"method": "Cahill and Pohl's formula, for comparison, with the speeds of sound from Voigt's averages of VASP's r²SCAN+rVV10 elastic constants. For those a learned potential proposed how the ions follow a strain.", "known_error": "For about 75 oxides and nitrides, the value at 300 K was a median 1.0 times the measured one, and 0.7 to 1.6 for eight in ten. Such cells' Young's moduli average about a fifth under the measured ones, so the speeds are probably a tenth low.", "longitudinal_and_transverse_speeds_km_per_s": [4.13, 2.33], "at_300_k_w_per_m_k": 0.78, "at_high_temperature_w_per_m_k": 0.84}, "thermodynamics": {"method": "Our harmonic sums over the same r²SCAN+rVV10 modes of our DFT code, at constant volume.", "known_error": "They weren't checked against measurements. They leave out anharmonicity, expansion, the glass transition and the configurational entropy.", "heat_capacity_j_per_g_k": {"100 K": 0.147, "150 K": 0.218, "200 K": 0.272, "250 K": 0.313, "300 K": 0.344, "400 K": 0.384, "500 K": 0.408, "600 K": 0.424}, "vibrational_entropy_at_300_k_j_per_k_and_mole_of_atoms": 20.1, "zero_point_energy_mev_per_atom": 71.4}, "vibrations": {"method": "Our sums over the same harmonic r²SCAN+rVV10 modes and Allen–Feldman diffusivities of our DFT code, with the cells pooled. A participation ratio is 1 where all atoms share a mode's energy equally.", "known_error": "They weren't checked against measurements. In four cells of various glasses, VASP's wavenumbers agreed within about 5 cm⁻¹ (root mean square). So small a cell describes the lowest band poorly, and overstates a localised mode's participation ratio.", "columns": ["per cent of the modes", "their mean diffusivity in mm²/s", "per cent of the conductivity at 300 K", "their mean participation ratio at Γ", "per cent of the infrared intensity at Γ, by the Born charges of every cell"], "by_wavenumber_per_cm": {"0 to 100": [10.3, 0.549, 23.5, 0.26, 0.7], "100 to 200": [17.6, 0.366, 25.8, 0.38, 4.5], "200 to 300": [17.1, 0.313, 19.8, 0.41, 12.4], "300 to 400": [14.2, 0.271, 12.7, 0.37, 12.9], "400 to 500": [12.2, 0.197, 6.9, 0.27, 13.2], "500 to 600": [7.3, 0.19, 3.3, 0.17, 15.7], "600 to 700": [8.1, 0.234, 3.7, 0.21, 25.4], "700 to 800": [4.5, 0.237, 1.7, 0.18, 7.8], "800 to 900": [4.3, 0.336, 1.8, 0.21, 4.8], "900 to 1000": [4.1, 0.203, 0.8, 0.15, 2.3], "1000 to 1100": [0.3, 0.052, 0.0, 0.07, 0.1]}}, "dielectric_response": {"method": "Perturbation theory in r²SCAN+rVV10 by our DFT code, on a shifted 2×2×2 mesh, with the ions' part from the harmonic modes at Γ. One soft mode can dominate that part in a cell, so these are medians over every cell.", "known_error": "These weren't themselves checked against measurements. In 356 oxide cells both constants were a median 2% above those of a method in VASP, whose static constant erred by about 25% against measured oxides. That one was 1.6 to 1.8 times too high for five of nine films with much La or Zr, and only 0.4 to 0.6 of the four highest measured constants, those of Nb₂O₅, SrTa₂O₆, LaLuO₃ and a bismuth borate.", "electronic_dielectric_constant": 4.29, "static_dielectric_constant": 21.0, "mean_born_charges_e": {"Ga": 3.46, "Nb": 6.12, "O": -2.48, "Ta": 6.17, "Zr": 5.36}}, "run_times": ["r²SCAN+rVV10 relaxation, perturbation theory with a field and Allen–Feldman sums in our DFT code, 6 runs (97 to 104 atoms): 402 to 756 s each on 16 vCPUs (AMD EPYC)."]}